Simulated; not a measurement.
{"formula": "C3H7BaN3O3S3", "space_group": "P2_1/c", "property": "band gap", "method": {"name": "HSE06, without phonons or spin–orbit coupling, but for the values that name the coupling", "program": "dft", "known_error": "In our tests on 150 semiconductors to which it gave 1 to 4 eV, HSE06 missed the measured gap by 0.3 eV on average, and was up to about 1 eV too narrow in ionic ones."}, "notes": ["HSE06's band edges were sought on its k-mesh, at points where the ground state's bands lie at or near their edges, and where its own levels pointed to a narrower gap. So a place that symmetry doesn't fix is usually taken from those bands, and is only rough.", "Coordinates of k are in the reciprocal axes of the conventional cell."], "structure": {"cell": {"a": 8.494, "b": 17.15, "c": 6.726, "beta": 93.37}, "sites": [["Ba", "4e", 0.0719, 0.1505, 0.4822], ["C", "4e", 0.2786, 0.5615, 0.8423], ["C", "4e", 0.4281, 0.6419, 0.0512], ["C", "4e", 0.4468, 0.0797, 0.6983], ["O", "4e", 0.0832, 0.7211, 0.6867], ["O", "4e", 0.1135, 0.6241, 0.3792], ["O", "4e", 0.2112, 0.2089, 0.1285], ["N", "4e", 0.2844, 0.6127, 0.9901], ["N", "4e", 0.4121, 0.5451, 0.7474], ["N", "4e", 0.4361, 0.1259, 0.5384], ["H", "4e", 0.0944, 0.6839, 0.5757], ["H", "4e", 0.1192, 0.5742, 0.4494], ["H", "4e", 0.1913, 0.7392, 0.72], ["H", "4e", 0.2215, 0.6355, 0.3419], ["H", "4e", 0.2161, 0.1668, 0.0313], ["H", "4e", 0.3245, 0.2148, 0.1719], ["H", "4e", 0.4024, 0.5086, 0.6265], ["S", "4e", 0.1072, 0.517, 0.7623], ["S", "4e", 0.2913, 0.0603, 0.8383], ["S", "4e", 0.4336, 0.7022, 0.2538]], "relaxed_in": "r²SCAN+rVV10", "starting_structure": "a measured one from the Crystallography Open Database"}, "values": {"band_gap_eV": 3.58, "gap_type": "indirect", "valence_top_at": "Γ", "conduction_bottom_at": "near k = (0.46, 0, 0.24)", "least_direct_gap_eV": 3.66, "least_direct_gap_at": "Γ", "band_gap_with_spin_orbit_eV": 3.58}, "ground_state": {"method": "r²SCAN+rVV10", "program": "dft", "energy_above_hull_meV_per_atom": 86, "band_gap_eV": 2.88, "magnetic_order": "none"}, "notes_on_the_results": {"notes": ["Spin–orbit coupling doesn't change the gap in r²SCAN on this structure, and so is taken not to change HSE06's."]}, "run_times": {"this_property": ["HSE06 single point with band energies (80 atoms, 6 k-points, bands at 7 k-points): 39 s on 32 vCPUs (AMD EPYC).", "r²SCAN single point, 2 runs (80 atoms): 10 s (12 k-points) and 25 s (48 k-points) on 16 vCPUs (AMD EPYC).", "r²SCAN single point with band energies, 3 runs (80 atoms, 12 k-points): from 15 s (bands at 10 k-points) to 26 s (bands at 35 k-points) on 16 vCPUs (AMD EPYC), summing to 60 s.", "r²SCAN+SOC single point with band energies (80 atoms, 12 k-points, with a search for the band edges over many further k-points): 57 s on 16 vCPUs (AMD EPYC).", "Together these used 61 vCPU-minutes.", "Of these, the runs added for a study of the band edges with spin–orbit coupling (methods run: r²SCAN, r²SCAN+SOC) used 41 vCPU-minutes.", "A calculation may also rest on runs that weren't added for it."]}}